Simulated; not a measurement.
{"formula": "SrAl2Si2", "space_group": "P-3m1", "property": "surface energy and work function", "of": {"face": "(1 0 -1 0)", "terminations": ["Sr, with AlSi at 1.21 Å beneath it as cut", "AlSi, with AlSi at 1.21 Å beneath it as cut"]}, "method": {"name": "r²SCAN on a slab", "program": "dft", "known_error": "In our r²SCAN tests, work functions were 0.2 eV too low on average and up to 0.7 (37 faces of 16 crystals), and five elements' mean surface energies within 21% of measurement; compounds' are untested."}, "notes": ["Those differ slightly, which adds to the error of any difference between the runs, and can by itself fail a check.", "The surface stress is rough: in our test on one face of a metal, it went from 0.8 to 1.9 N/m with the mesh and the thickness.", "The slab's two sides differ, so its energy and stress are their means, and any pair of numbers is in the order of the terminations.", "The slab is bare and stoichiometric. A learned potential (PET-OMat) chose its cut and starting positions, from which r²SCAN relaxed it, with its middle held. A reconstruction may have been missed, and no other thickness was tried."], "caution": "The crystal's structure or ground state is in some doubt; see the notes after the results.", "structure": {"cell": {"a": 4.191, "c": 7.443}, "sites": [["Sr", "1a", 0, 0, 0], ["Al", "2d", "1/3", "2/3", 0.3755], ["Si", "2d", "1/3", "2/3", 0.7226]], "relaxed_in": "r²SCAN", "starting_structure": "a calculated one from the Materials Project", "slab": {"atoms": 20, "thickness_A": 14.5, "surface_cell": {"a": 4.19, "b": 7.44, "gamma": 90.0}}}, "values": {"mean_surface_energy_J_per_m2": 1.12, "work_function_eV": [2.29, 5.18], "mean_tensile_surface_stress_averaged_over_directions_N_per_m": 0.6, "outer_atoms_move_out_from_slab_middle_A": [{"Sr": -0.11}, {"Al": -0.32, "Si": 0.07}]}, "ground_state": {"method": "r²SCAN", "program": "dft", "energy_above_hull_meV_per_atom": 0, "magnetic_order": "none"}, "notes_on_the_results": {"notes": ["The cut breaks 9.6 Sr–Si (3.18 Å) and 6.4 Al–Si (2.53 Å) bonds per nm², besides 3.2 Al–Al (3.05 Å) contacts, for the two new faces together.", "Another cut of this face gives 0.93 J/m².", "The remaining notes are on the crystal's structure and ground state.", "Learned potentials relaxed some other structures of this formula and put them higher, and DFT didn't calculate them, so one may still be lower."]}, "run_times": {"this_property": ["The learned potential PET-OMat, first guess at the structure, which DFT may not use (5 atoms): 7 s on 4 vCPUs (AMD EPYC).", "The learned potential PET-OMat, screening and relaxations of candidate slabs, 3 runs (at most 112 atoms): from 23 s (1 face) to 2.4 min (12 faces) on 16 vCPUs (Intel Xeon), summing to 3.3 min.", "r²SCAN relaxation in a fixed cell, 5 runs (cell with vacuum): from 7 s (10 atoms, 81 k-points, 4 steps) to 36 s (25 atoms, 45 k-points, 5 steps) on 16 vCPUs (AMD EPYC), summing to 2.0 min.", "r²SCAN single point, 5 runs: from 22 s (10 atoms, 1,008 k-points) to 50 s (25 atoms, 91 k-points, cell with vacuum) on 16 vCPUs, summing to 2.9 min.", "r²SCAN single point, 4 runs: from 14 s (5 atoms, 1,521 k-points) to 57 s (5 atoms, 1,872 k-points) on 4 vCPUs (AMD EPYC), summing to 2.3 min.", "r²SCAN single point (20 atoms, 104 k-points, cell with vacuum): 27 s on 16 vCPUs (AMD EPYC).", "Together these used 2.5 vCPU-hours.", "These runs were for 5 cuts of its faces together."]}}